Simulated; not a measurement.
{"formula": "Ga2SnGeS6", "space_group": "Fdd2", "property": "relaxed structure and ground state", "method": {"name": "r²SCAN0", "program": "dft", "in_general": "The crystal is relaxed with density functional theory in a plane-wave PAW code, using r²SCAN0, a hybrid of r²SCAN with a quarter of exact exchange, with spin. DFT starts from a learned potential's guess (PET-MAD or PET-OMat) where that lies near the starting structure, and from the starting structure too where the guess goes far. A few collinear magnetic orders are tried wherever a moment survives, and the relaxation keeps the starting symmetry unless such an order lowers it. All this is at 0 K, for perfectly ordered crystals, without zero-point energy, spin–orbit coupling, a Hubbard U or long-range dispersion forces. Here r²SCAN relaxes each crystal first and searches its magnetic orders. r²SCAN0 then relaxes it again on a coarser k-mesh, and its energy is corrected to the usual mesh by the change that r²SCAN shows between the two. In HSE06, where we tested it, that leaves an error of about 2 meV per atom in an insulator, and up to 20 in a metal. Where both functionals give a crystal no moments and a gap of over 0.15 eV, and r²SCAN shows that the coarser mesh displaces its structure, that is corrected in the same way.", "caveats": ["r²SCAN0 is meant for wide gaps. In our tests, those that it put under 5 eV were 0.8 eV too wide on average."]}, "structure": {"cell": {"a": 7.19, "b": 45.585, "c": 11.822}, "sites": [["Ga", "16b", 0.004, 0.1844, 0], ["Ga", "16b", 0.0267, 0.1332, 0.2298], ["Sn", "16b", 0.0469, 0.3258, 0.0908], ["Ge", "8a", 0, 0, 0.3098], ["Ge", "8a", 0, 0, 0.8018], ["S", "16b", -0.0012, 0.0394, 0.2038], ["S", "16b", 0.0105, 0.369, 0.9213], ["S", "16b", -0.0056, 0.1445, 0.8961], ["S", "16b", 0.0061, 0.2539, 0.1713], ["S", "16b", 0.0137, 0.039, 0.6893], ["S", "16b", 0.0938, 0.1799, 0.1811]], "relaxed_in": "r²SCAN0", "starting_structure": "a calculated one from the Materials Project", "before_relaxation": {"space_group": "Fdd2", "cell": {"a": 7.259, "b": 45.747, "c": 12.06}, "sites": [["Ga", "16b", 0.0099, 0.183, 0], ["Ga", "16b", 0.0344, 0.1339, 0.2278], ["Sn", "16b", 0.0325, 0.3236, 0.0823], ["Ge", "8a", 0, 0, 0.3041], ["Ge", "8a", 0, 0, 0.7956], ["S", "16b", 0.0023, 0.0402, 0.2004], ["S", "16b", 0.0024, 0.3684, 0.9187], ["S", "16b", 0.0046, 0.1435, 0.8942], ["S", "16b", 0.0065, 0.2548, 0.1655], ["S", "16b", 0.0135, 0.0392, 0.6837], ["S", "16b", 0.0911, 0.1813, 0.1804]]}}, "values": {"volume_Å3_per_atom": 24.22, "density_g_per_cm3": 3.59, "formation_energy_eV_per_atom": -0.623, "band_gap_eV": 3.04, "least_direct_gap_eV": 3.04, "magnetic_order": "none"}, "notes_on_the_results": {"notes": ["Relaxed Ga₂SnGeS₆: space group Fdd2, 40 atoms in the primitive cell, 24.22 Å³ per atom, 3.59 g/cm³", "Neighbours: Ga1 and Ga2 have 4 S at 2.20 to 2.34 Å [GaS₄ tetrahedron, angles 96 to 121°]. Sn has 4 S (2 at 2.81, 1 at 2.82 and 1 at 3.15 Å) [SnS₄, all to one side, with angles of 72 to 140°; 2 more S at 3.39 to 3.42 Å]. Ge1 and Ge2 have 4 S at 2.19 to 2.27 Å [GeS₄ tetrahedron, angles 103 to 118°]. S1 has 1 Ge at 2.19 Å, 1 Ga at 2.26 Å (Ge–S–Ga 107°) and 1 Sn at 3.15 Å. S2 and S6 have 2 Ga at 2.25 to 2.28 Å (102 to 106° apart) and 1 Sn at 2.81 to 2.82 Å. S3 has 2 Ga at 2.20 and 2.24 Å (104° apart). S4 has 2 Ge at 2.26 and 2.27 Å (105° apart). S5 has 1 Ge at 2.22 Å, 1 Ga at 2.34 Å (Ge–S–Ga 101°) and 1 Sn at 2.81 Å. The shortest Ga–Sn distance is 3.43 Å, Ga–Ga 3.50 Å, Ga–Ge 3.53 Å, Ge–Ge 3.60 Å and Sn–Ge 3.78 Å.", "DFT ends in this structure both from the starting structure and from a learned potential's guess. Those two relaxations were in r²SCAN, from whose result r²SCAN0 went on.", "Formation energy: −0.623 eV per atom, from α-Ga (space group Cmce), grey Sn (space group Fd-3m), Ge (space group Fd-3m) and orthorhombic S₈ (space group Fddd).", "Magnetism: no moments.", "r²SCAN had relaxed the crystal to 24.42 Å³ per atom.", "Band gap (r²SCAN0): 3.04 eV, direct, at Γ. On this structure r²SCAN's gap is 1.47 eV, and direct. r²SCAN0 is meant for wide gaps. In our tests, those that it put under 5 eV were 0.8 eV too wide on average."]}, "run_times": {"this_calculation": ["The learned potential PET-MAD, first guess at the structure, which DFT may not use (40 atoms): 12 s on 4 vCPUs (Intel Xeon).", "r²SCAN single point, 4 runs (40 atoms): from 34 s to 60 s (both of those: 15 k-points, spin-polarised) on 16 vCPUs, summing to 3.2 min.", "r²SCAN single point (40 atoms, 9 k-points): 18 s on 4 vCPUs (AMD EPYC).", "r²SCAN relaxation, 2 runs (40 atoms, 7 steps): 43 s (9 k-points) and 57 s (15 k-points) on 16 vCPUs.", "r²SCAN0 relaxation (40 atoms, 9 k-points, 8 steps): 3.0 min on 32 vCPUs (Intel Xeon).", "r²SCAN single point with band energies, 3 runs (40 atoms, 15 k-points): from 14 s (bands at 8 k-points) to 52 s (bands at 36 k-points) on 16 vCPUs, summing to 91 s.", "r²SCAN0 single point (40 atoms, 9 k-points): 49 s on 32 vCPUs (Intel Xeon).", "Together these used 3.8 vCPU-hours."]}}